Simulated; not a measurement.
{"formula": "LaMgAgIn", "space_group": "F-43m", "property": "relaxed structure and formation energy", "method": {"name": "r²SCAN", "program": "dft", "known_error": "On alloys and other crystals with few anions or none in our tests, it missed measured formation enthalpies by 0.05 eV per atom and volumes by 1.5% on average. Its competing phases and elements may have used any of our builds. Put on one zero, their energies agreed within 0.13 meV per atom in nine of ten, but about one magnetic run in fifty ended in another state."}, "notes": ["A learned potential took the relaxation's first steps, and DFT finished it. No distortion of lower symmetry was looked for, except any that an order of spins or orbitals brings, so the crystal may be unstable against one.", "The hull is built from a list of measured and predicted phases of these elements, in the same method. Most of those were relaxed by a learned potential and then loosely by DFT, which in a few left the potential's cell as it was.", "In our tests the cohesive energies of 22 transition metals missed by 0.4 eV per atom on average, and a compound carries its elements' errors in proportion.", "The states at the Fermi level are averaged over about 0.1 eV.", "The formation energy is relative to double hcp La, hcp Mg, fcc Ag and tetragonal In.", "Our list of phases has no other structure of this formula, so none was compared."], "values": {"formation_energy_eV_per_atom": -0.408, "energy_above_hull_meV_per_atom": 53, "cohesive_energy_eV_per_atom": 3.14, "band_gap_eV": 0.0, "states_at_fermi_level_per_eV_per_atom": 0.41, "unenhanced_sommerfeld_coefficient_mJ_per_K2_per_mol_of_atoms": 0.96, "density_g_per_cm3": 6.42, "volume_Å3_per_atom": 24.96, "magnetic_order": "none", "dimensions_of_bonding": 3, "is_polar": false, "nearest_neighbours_Å": {"La–Ag": 3.19, "La–In": 3.19, "Mg–Ag": 3.19}, "neighbours": {"La": "4 Ag at 3.19 Å, 4 In at 3.19 Å and 6 Mg at 3.68 Å", "Mg": "4 Ag at 3.19 Å, 4 In at 3.19 Å and 6 La at 3.68 Å", "Ag": "4 La at 3.19 Å, 4 Mg at 3.19 Å and 6 In at 3.68 Å", "In": "4 La at 3.19 Å, 4 Mg at 3.19 Å and 6 Ag at 3.68 Å"}, "lowest_mixture_of_other_formulas": [{"formula": "LaAgIn", "space_group": "Imm2", "share_of_atoms": 0.375, "formation_energy_eV_per_atom": -0.546, "structure_is_from": "Alexandria"}, {"formula": "LaMgIn", "space_group": "P-62m", "share_of_atoms": 0.375, "formation_energy_eV_per_atom": -0.542, "structure_is_by_analogy": true}, {"formula": "MgAg", "space_group": "Pm-3m", "share_of_atoms": 0.25, "formation_energy_eV_per_atom": -0.211, "structure_is_from": "the Materials Project"}], "energy_above_that_mixture_meV_per_atom": 53}, "structure": {"cell": {"a": 7.365}, "sites": [["La", "4a", 0, 0, 0], ["Mg", "4b", 0.5, 0.5, 0.5], ["Ag", "4c", 0.25, 0.25, 0.25], ["In", "4d", 0.75, 0.75, 0.75]], "relaxed_in": "r²SCAN", "before_relaxation": {"source": "a calculated one from the Alexandria database", "space_group": "F-43m", "cell": {"a": 7.382}, "sites": [["La", "4a", 0, 0, 0], ["Mg", "4b", 0.5, 0.5, 0.5], ["Ag", "4c", 0.25, 0.25, 0.25], ["In", "4d", 0.75, 0.75, 0.75]]}}, "notes_on_the_results": {"notes": ["No lower state came from starting with parallel or opposed spins."]}, "run_times": {"relaxation_and_ground_state": ["The learned potential PET-MAD, first guess at the structure, which DFT may not use (4 atoms): 13 s on 4 vCPUs (AMD EPYC).", "r²SCAN single point, 9 runs: from 4 s (4 atoms, 7×7×7 k-mesh, light settings) to 22 s (8 atoms, 256 k-points, spin-polarised, light settings) on 4 vCPUs (AMD EPYC), summing to 80 s.", "r²SCAN relaxation, 2 runs (4 atoms): 8 s (7×7×7 k-mesh, 4 steps) and 18 s (13×13×13 k-mesh, 3 steps) on 4 vCPUs (AMD EPYC).", "r²SCAN single point with band energies (4 atoms, 432 k-points, bands at 96 k-points): 9 s on 4 vCPUs (AMD EPYC).", "Together these used 8.5 vCPU-minutes."]}}